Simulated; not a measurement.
{"formula": "ScTiRh6", "space_group": "P4/mmm", "property": "relaxed structure and formation energy", "method": {"name": "r²SCAN", "program": "dft", "known_error": "On alloys and other crystals with few anions or none in our tests, it missed measured formation enthalpies by 0.05 eV per atom and volumes by 1.5% on average. Its competing phases and elements may have used one too. Put on one zero, their energies agreed within 0.13 meV per atom in nine of ten, but about one magnetic run in fifty ended in another state."}, "notes": ["A learned potential took the relaxation's first steps, and DFT finished it. No distortion of lower symmetry was looked for, except any that an order of spins or orbitals brings, so the crystal may be unstable against one.", "The hull is built from a list of measured and predicted phases of these elements, in the same method. Most of those were relaxed by a learned potential and then loosely by DFT, which in a few left the potential's cell as it was.", "In our tests the cohesive energies of 22 transition metals missed by 0.4 eV per atom on average, and a compound carries its elements' errors in proportion.", "The states at the Fermi level are averaged over about 0.1 eV.", "A label such as Rh1 counts that element's sites, in the structure's order.", "The formation energy is relative to hcp Sc (ferromagnetic in r²SCAN, unlike the real metal; the moments lower that metal by about 40 meV per Sc atom), ω-Ti (lower in r²SCAN than its usual form) and fcc Rh.", "Our list of phases has no other structure of this formula, so none was compared."], "values": {"formation_energy_eV_per_atom": -0.658, "energy_above_hull_meV_per_atom": 1, "cohesive_energy_eV_per_atom": 5.83, "band_gap_eV": 0.0, "states_at_fermi_level_per_eV_per_atom": 0.91, "unenhanced_sommerfeld_coefficient_mJ_per_K2_per_mol_of_atoms": 2.14, "density_g_per_cm3": 10.26, "volume_Å3_per_atom": 14.38, "magnetic_order": "none", "dimensions_of_bonding": 3, "is_polar": false, "nearest_neighbours_Å": {"Rh–Rh": 2.68, "Ti–Rh": 2.68, "Sc–Rh": 2.73}, "neighbours": {"Sc": "12 Rh (4 at 2.73 and 8 at 2.78 Å) [cuboctahedron]", "Ti": "12 Rh (8 at 2.68 and 4 at 2.73 Å) [cuboctahedron]", "Rh1": "4 Sc at 2.73 Å and 8 Rh at 2.78 Å [cuboctahedron]", "Rh2": "8 Rh at 2.68 Å and 4 Ti at 2.73 Å [cuboctahedron]", "Rh3": "2 Ti at 2.68 Å, 8 Rh (2 at 2.68, 4 at 2.73 and 2 at 2.78 Å) and 2 Sc at 2.78 Å [cuboctahedron]"}, "shortest_distances_of_other_pairs_Å": {"Sc–Sc": 3.86, "Ti–Ti": 3.86, "Sc–Ti": 3.86}, "lowest_mixture_of_other_formulas": [{"formula": "ScRh3", "space_group": "Pm-3m", "share_of_atoms": 0.5, "formation_energy_eV_per_atom": -0.646, "structure_is_from": "the Materials Project"}, {"formula": "TiRh3", "space_group": "Pm-3m", "share_of_atoms": 0.5, "formation_energy_eV_per_atom": -0.671, "structure_is_from": "the Materials Project"}], "energy_above_that_mixture_meV_per_atom": 1}, "structure": {"cell": {"a": 3.859, "c": 7.723}, "sites": [["Sc", "1a", 0, 0, 0], ["Ti", "1b", 0, 0, 0.5], ["Rh", "1c", 0.5, 0.5, 0], ["Rh", "1d", 0.5, 0.5, 0.5], ["Rh", "4i", 0, 0.5, 0.2594]], "relaxed_in": "r²SCAN", "before_relaxation": {"source": "a guess, made by putting other elements into another crystal's structure, and relaxing or resizing it with learned potentials", "space_group": "P4/mmm", "cell": {"a": 3.866, "c": 7.73}, "sites": [["Sc", "1a", 0, 0, 0], ["Ti", "1b", 0, 0, 0.5], ["Rh", "1c", 0.5, 0.5, 0], ["Rh", "1d", 0.5, 0.5, 0.5], ["Rh", "4i", 0, 0.5, 0.258]]}}, "notes_on_the_results": {"notes": ["The relaxed crystal is itself among the listed phases, one built by analogy with a form of ScTiPt₆.", "No lower state came from starting with parallel or opposed spins."]}, "run_times": {"relaxation_and_ground_state": ["The learned potential PET-MAD, first guess at the structure, which DFT may not use (8 atoms): 15 s on 4 vCPUs (AMD EPYC).", "r²SCAN single point, 20 runs (8 atoms): from 8 s (294 k-points, light settings) to 23 s (294 k-points, spin-polarised, light settings) on 4 vCPUs (AMD EPYC), summing to 4.5 min.", "r²SCAN relaxation (8 atoms, 384 k-points, 5 steps): 18 s on 4 vCPUs (AMD EPYC).", "r²SCAN single point with band energies (8 atoms, 384 k-points, bands at 175 k-points): 16 s on 4 vCPUs (AMD EPYC).", "Together these used 21 vCPU-minutes."]}}